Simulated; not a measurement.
{"material": "amorphous C₈₉H₁₁ at 2.505 g/cm³", "nominal_atomic_percent": {"C": 89.0, "H": 11.0}, "how_its_cells_were_made": "Learned potentials (NEPs) cooled 6 melts of about 109 atoms (starting temperature 4000 K) at 35 to 140 K/ps, at the stated density. Of several coolings of each, the amorphous one of lowest energy was annealed by the learned potential PET-MAD. The amorphous ones were 3 from NEP89. VASP, in r²SCAN+rVV10 without spin, then relaxed each glass's atoms at 0 K. Springs hindered gas molecules from forming while it was hot. The density is an input. So fast a quench leaves far more dangling bonds than a real film has, and the composition may really crystallise or unmix.", "cell": "Number 1 of 3. One cell's values scatter about the glass's.", "atoms_in_the_cell": {"C": 97, "H": 12}, "structure": {"method": "A learned potential's quench, last relaxed in r²SCAN+rVV10 by our DFT code.", "cubic_cell_side_angstrom": 9.206, "positions_angstrom": {"C": [[8.09, 6.13, 2.18], [0.76, 6.22, 5.33], [7.55, 5.58, 7.03], [6.56, 7.91, 3.41], [3.44, 2.2, 5.69], [2.72, 0.58, 0.99], [5.27, 4.82, 5.56], [4.21, 7.36, 7.88], [0.34, 6.86, 0.35], [7.49, 0.23, 7.85], [7.41, 7.75, 6.04], [5.02, 0.59, 4.09], [8.67, 3.77, 8.8], [4.91, 7.98, 0.9], [1.14, 0.59, 3.42], [7.07, 1.37, 5.32], [5.79, 4.04, 6.69], [0.15, 1.53, 6.31], [6.57, 8.44, 7.12], [0.13, 6.08, 1.51], [3.24, 0.12, 2.4], [7.75, 8.42, 1.04], [1.78, 7.13, 7.54], [8.5, 0.24, 1.93], [8.82, 8.69, 8.06], [1.81, 3.18, 3.08], [5.58, 1.1, 5.22], [1.62, 6.79, 8.88], [1.52, 0.18, 0.46], [2.47, 5.42, 1.42], [6.86, 0.24, 0.11], [0.87, 0.37, 8.39], [1.01, 1.49, 7.53], [8.85, 8.1, 6.62], [7.25, 2.71, 4.68], [0.84, 4.18, 2.83], [4.08, 2.4, 2.82], [2.75, 2.67, 8.93], [1.5, 1.97, 4.0], [8.49, 3.11, 4.4], [3.08, 3.37, 2.59], [5.29, 2.74, 7.08], [3.74, 1.14, 3.56], [2.14, 4.37, 6.33], [3.07, 5.62, 4.65], [8.05, 0.35, 4.62], [5.43, 8.19, 7.8], [5.92, 6.9, 1.15], [6.95, 6.39, 6.03], [0.25, 4.57, 7.91], [6.99, 1.52, 0.87], [6.21, 1.31, 2.24], [3.1, 7.46, 7.08], [4.78, 4.6, 1.25], [7.57, 8.16, 4.53], [0.78, 7.18, 4.25], [5.11, 5.89, 0.74], [5.54, 6.96, 4.02], [7.11, 7.27, 1.94], [0.45, 2.46, 5.07], [3.19, 3.63, 5.84], [2.07, 8.82, 3.1], [1.37, 3.94, 7.4], [0.52, 6.87, 6.71], [8.88, 5.76, 7.36], [2.82, 1.63, 4.58], [3.13, 6.73, 3.78], [5.75, 3.51, 1.39], [8.77, 4.14, 3.42], [4.68, 1.11, 8.84], [1.96, 5.44, 5.43], [7.82, 5.11, 3.07], [4.06, 6.83, 0.1], [4.0, 4.58, 5.1], [5.46, 2.23, 8.32], [7.88, 1.16, 6.64], [7.34, 3.69, 8.6], [3.47, 1.42, 0.09], [1.99, 7.52, 3.6], [5.41, 9.03, 9.11], [4.73, 1.88, 6.05], [6.41, 2.78, 0.12], [8.99, 0.07, 3.34], [6.84, 4.45, 7.47], [8.91, 0.21, 5.86], [8.35, 1.49, 1.48], [5.25, 2.41, 2.2], [5.69, 9.15, 2.94], [4.48, 8.39, 2.31], [3.49, 4.49, 1.77], [1.14, 5.2, 1.9], [1.72, 2.6, 7.89], [8.91, 7.89, 3.93], [5.91, 6.07, 5.19], [2.71, 6.4, 0.45], [4.38, 7.22, 3.34], [8.63, 7.8, 0.01]], "H": [[0.95, 3.32, 5.47], [6.38, 3.18, 4.24], [6.67, 3.91, 1.86], [9.18, 3.13, 0.28], [1.01, 8.7, 1.11], [2.22, 3.06, 0.59], [3.21, 7.93, 6.1], [6.92, 1.64, 2.99], [3.45, 3.47, 8.65], [8.74, 2.34, 2.0], [9.11, 5.55, 5.16], [6.86, 5.08, 3.56]]}}, "density": {"method": "It's an input.", "g_per_cm3": 2.5}, "pressure": {"method": "The static pressure at that density, in r²SCAN+rVV10 by our DFT code.", "known_error": "It was within 1.5 GPa of VASP's in 19 films. It depends on the quench, and isn't a prediction of a deposited film's stress.", "gpa": 7.6}, "thermal_conductivity": {"method": "Calculated by the harmonic theory of Allen and Feldman, in r²SCAN+rVV10 without spin, by our plane-wave PAW DFT code. That relaxed the cell's atoms again at its volume, to 0.003 eV/Å, and found its force constants by perturbation theory, at 500 eV and the k-point (¼, ¼, ¼). They were interpolated to 4×4×4 wavevectors. The long-ranged forces of the Born charges are left out in this cell, where the filled and empty levels at that k-point, which may be a defect's, lie within 0.5 eV, and the levels there are smeared by 0.05 eV. A mode's diffusivity sums its couplings to the others by the heat flux, and we gave that sum's delta function a Gaussian's standard deviation of 2.8 meV, which is four spacings of the lower half of the modes. The modes have Bose–Einstein statistics, and the structure is frozen at every temperature. Anharmonicity, the long free paths of sound waves, any electrons' heat and a film's interfaces are left out.", "known_error": "It failed its check, and can read far too low. For 17 films of silicon nitride, silicon and carbon at room temperature, it gave a median 0.7 of the measured value, and 0.4 to 1.0 for eight in ten. It told them apart no better than one constant does. Hydrogenated silicon came out at a third of the measured value, and a bulk diamond-like carbon at under a tenth. Three carbon films read 0.8 to 1.5 at room temperature, and 0.4 to 0.9 at 100 K.", "cautions": ["Some of these results are doubtful; see the notes after them."], "at_300_k_w_per_m_k": 1.78, "along_x_y_and_z_at_300_k_w_per_m_k": [2.04, 1.82, 1.49], "by_temperature_w_per_m_k": {"100 K": 0.428, "150 K": 0.796, "200 K": 1.16, "250 K": 1.5, "300 K": 1.78, "400 K": 2.22, "500 K": 2.51, "600 K": 2.7}, "notes_on_the_results": {"cautions": ["In this cell, halving or doubling the Gaussian changes the value at 100 K by 28%."]}}, "notes_on_the_results": {"remarks": ["3 of the 6 melts ended with crystallites or stacked layers, and are left out."]}, "run_times": ["r²SCAN+rVV10 relaxation, perturbation theory and Allen–Feldman sums in our DFT code (109 atoms): 222 s on 16 vCPUs (AMD EPYC)."]}